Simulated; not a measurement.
{"formula": "ThOSe", "space_group": "P4/nmm", "property": "the band gap in LAK, TASK, mTASK or HLE17, semilocal stand-ins for a hybrid", "method": {"name": "a meta-GGA made for gaps, starting from the crystal as relaxed in r²SCAN", "program": "VASP 6.6.1", "settings": {"functional": "mTASK"}, "run_in": "mTASK", "in_general": "Each meta-GGA is self-consistent on the ground state's structure and magnetic order, without spin–orbit coupling. Against measured gaps, our mean signed errors for s–p semiconductors and for insulators over 4.5 eV were: TASK +0.1 and −0.5 eV, mTASK +0.4 and +0.5, LAK −0.2 and −2.4, HLE17 −0.3 and −1.7, and r²SCAN −0.6 and −2.5. All were low for oxides with empty d shells, and TASK averaged −0.7 in oxides and fluorides. VASP gives the levels, and our own scripts find the band edges. Any check in GPAW calls Libxc through a wrapper of our own for LAK and HLE17, and makes some of its PAW files afresh."}, "values": {"band_gap_in_mTASK_in_eV": 1.9, "excess_of_the_least_direct_gap_over_the_band_gap_in_mTASK_in_eV": 0}, "structure": {"origin_choice": 2, "cell": {"a": 4.038, "c": 7.071}, "sites": [["Th", "2c", 0.25, 0.25, 0.1876], ["O", "2a", 0.75, 0.25, 0], ["Se", "2c", 0.25, 0.25, 0.6384]], "relaxed_in": "r²SCAN", "starting_structure": "a measured one from the Crystallography Open Database"}, "notes_on_the_results": {"notes": ["Band gap in mTASK, by VASP, on the structure that r²SCAN gave: 1.90 eV, direct, at Γ.", "Band gap in r²SCAN itself, by our DFT code in the ground state: 1.23 eV, direct, at Γ."]}, "run_times": {"this_calculation": ["VASP, mTASK ground state and band-edge search (6 atoms, 72 k-points): 56 s on 16 vCPUs (Intel Xeon)."]}}